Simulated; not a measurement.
{"step": "CCHCCHO* + O* → CCHCCO* + OH*", "face": "Ru(10-11)", "about": "Part of a network of reactions for the thermal atomic layer deposition of Ru on itself. The slab was cut from the crystal at rev-vdW-DF2's lattice (a = 2.711, c = 4.276 Å), and is 6.5 Å thick, with its lowest 50% of atoms held. In rev-vdW-DF2 its surface energy is 10% above that of the lowest face that was tried, (0001). In rev-vdW-DF2's tests of this slab with Cl, CO and an adatom, a finer k-mesh than the energies' moved an energy of adsorption by up to 0.02 eV (1.0%), a wider cell (where the site was the same) by 0.008 eV (0.4%), and more held layers by 0.09 eV (4.8%), where the percentages are of those energies' mean size.", "method": "Plane-wave PAW DFT in our DFT code. rev-vdW-DF2 made the structures and vibrations, from starts that learned potentials proposed, and r²SCAN+rVV10, optB88-vdW and RPBE are single points on those structures. optB88-vdW is close kin to rev-vdW-DF2, so their agreement shows little, and RPBE has no dispersion, so it binds large fragments too weakly. A star marks what is adsorbed. Each fragment is alone in its cell on a clean face, where a film that grows is crowded and rough. Energies are electronic, with no zero-point energy unless they say so. The slab is Ru56, with its lowest 28 atoms held, in a cell of 0.93 nm² by 22.5 Å, with a dipole correction. Its k-mesh is 2×2 shifted for structures and 3×3 for energies, which are extrapolated from a Gaussian smearing of 0.2 eV. Each energy had a search for lower electronic states. rev-vdW-DF2's also tested for a magnet, and the other methods have spin only where it found one. Wavenumbers are with the slab held still, so by the reduced mass the stretch of a bond to one of its atoms is too low, by up to about half where that atom is much the lighter. Reactants and products are each at their lowest found, and apart, from runs that aren't among those timed here. Atoms count as bonded within 1.22 times the sum of their covalent radii plus 0.1 Å, and hollows of different stacking aren't told apart.", "search": "The learned potential PET-MAD began 18 scans and 40 guesses with the bonds half made, and refined the lowest, which it also tried at 24 other places. Another learned potential climbed from 32 copies of the lowest tops. DFT tried 3 of the lowest paths, and a lower one may exist. Moves between sites and conformers are taken to be faster than the step. One calculator jumped between all these structures, which is the likely cause of any warning on its trajectory's energy.", "known_errors": ["Against 15 barriers of small molecules on Ru, Rh, Ir and NiAl, derived from measurements (three are those of functionals that match molecular beams, one of them RPBE), the mean absolute error was 0.41 eV (46% of the mean size) in rev-vdW-DF2, 0.50 (55%) in r²SCAN+rVV10, 0.35 (39%) in optB88-vdW and 0.16 (18%) in RPBE. On average rev-vdW-DF2 put the 7 from the gas 0.56 eV (77%) too low, the 5 splittings on the surface 0.29 eV (31%) too low and the 3 recombinations 0.28 eV (22%) too high. In rev-vdW-DF2, 29 differences between them of over 0.2 eV (0.87 on average) were 58% off, and 86% had the right sign. So rev-vdW-DF2 missed our pass mark (0.2 eV and 25%, with differences under 50% off and 85% right in sign). RPBE met it. Trends between faces are barely tested. No measured case had a halogen, a precursor or a large ligand, or was on Mo or a silicide.", "A random 162 steps were searched again on PET-MAD alone, about three times as hard and from another seed. In rev-vdW-DF2 its top was over 0.1 eV lower (about 14% of a typical barrier) in 24, and that much higher in 11. Only 10 of the lower ones were converged saddles that lead to the products, and those were at most 0.5 eV lower.", "As a test of the program alone, VASP made r²SCAN+rVV10 single points on the same structures for 1099 steps of smaller fragments without spin. Its barriers differed from our DFT code's by a mean 0.004 eV (0.6% of their mean size), and by at most 0.03."], "outcome": "The top is a saddle that was converged on DFT's forces, with a negative curvature along its mode. DFT relaxations from its two sides gave the structures before and after it. Those could stop at 0.05 eV/Å, so either may be a shelf and no true minimum.", "top_above_the_reactants_eV": {"rev-vdW-DF2": 1.83, "r²SCAN+rVV10": 1.87, "optB88-vdW": 1.94, "RPBE": 1.96, "range": "0.13 eV, 7% of their mean size (0.11 eV without RPBE)"}, "reaction_energy_eV": {"rev-vdW-DF2": 0.51, "r²SCAN+rVV10": 0.46, "optB88-vdW": 0.54, "RPBE": 0.43, "range": "0.11 eV, 23% of their mean size (0.08 eV without RPBE)", "signs": "agree"}, "rates": {"about": "By transition-state theory, at kT/h over the highest in free energy of the top and the two sides, with no tunnelling, diffusion or count of equivalent paths. Where two fragments meet, a constant is per site, and is to be multiplied by both coverages. The adsorbate's atoms vibrate harmonically on a rigid slab, with imaginary modes and those under 50 cm⁻¹ raised to that, which understates the entropy of what is loosely bound.", "°C": [200, 300, 400], "forward": {"rev-vdW-DF2_zero_point_change_to_the_top_eV": -0.19, "rev-vdW-DF2_prefactor_over_the_top_at_300_°C_per_s": "5.7e+12", "log10_rate_constant_per_s": {"rev-vdW-DF2": [-4.8, -1.7, 0.5], "r²SCAN+rVV10": [-5.2, -2.0, 0.2], "optB88-vdW": [-6.0, -2.6, -0.3], "RPBE": [-6.2, -2.9, -0.5], "range": [1.4, 1.2, 1.0], "range_without_RPBE": [1.2, 0.9, 0.8]}}, "backward": {"rev-vdW-DF2_zero_point_change_to_the_top_eV": -0.16, "rev-vdW-DF2_prefactor_over_the_top_at_300_°C_per_s": "1.6e+12", "log10_rate_constant_per_s": {"rev-vdW-DF2": [-0.1, 2.0, 3.5], "r²SCAN+rVV10": [-1.1, 1.2, 2.9], "optB88-vdW": [-1.0, 1.3, 3.0], "RPBE": [-2.4, 0.1, 1.9], "range": [2.3, 1.9, 1.6], "range_without_RPBE": [1.0, 0.8, 0.6]}}}, "in_rev-vdW-DF2": {"apart": {"CCHCCHO*": "C to 4 Ru; C to 1 Ru; C to 2 Ru; O to 1 Ru", "O*": "O to 3 Ru", "CCHCCO*": "C to 4 Ru; C to 1 Ru (×2); C to 2 Ru", "OH*": "O to 3 Ru"}, "along_the_path": {"before": {"eV_against_the_top_on_the_structures_mesh": -1.27, "parting_C5–H6_Å": 1.1, "forming_H6–O8_Å": 2.31, "bonded": "C to 4 Ru; C to 1 Ru (×2); C to 2 Ru; O to 1 Ru; O to 3 Ru"}, "top": {"eV_against_the_top_on_the_structures_mesh": 0.0, "parting_C5–H6_Å": 1.5, "forming_H6–O8_Å": 1.23, "bonded": "C to 4 Ru; C to 1 Ru; C to 2 Ru (×2); H to 1 Ru; O to 1 Ru; O to 3 Ru"}, "after": {"eV_against_the_top_on_the_structures_mesh": -1.1, "parting_C5–H6_Å": 2.45, "forming_H6–O8_Å": 0.99, "bonded": "C to 4 Ru; C to 1 Ru; C to 2 Ru (×2); O to 3 Ru"}}, "at_the_top": {"bonds_to_the_slab_Å": {"C1–Ru(s)": [2.08, 2.1, 2.18, 2.23], "C2–Ru(s)": [2.23], "C4–Ru(s)": [2.08, 2.17], "C5–Ru(s)": [2.22, 2.25], "H6–Ru(s)": [2.01], "O7–Ru(s)": [2.11], "O8–Ru(s)": [2.05, 2.11, 2.18]}, "own_bonds_Å": {"C1–C2": 1.46, "C2–H3": 1.1, "C2–C4": 1.42, "C4–C5": 1.45, "C5–O7": 1.31, "H6–O8": 1.23}, "bader_charge_e": -1.88, "bader_charges_e": {"C1": -0.54, "C2": -0.04, "H3": 0.08, "C4": -0.28, "C5": 0.41, "H6": 0.41, "O7": -0.99, "O8": -0.94}, "work_function_eV": {"clean": 5.2, "with_it": 5.15}, "d_band_centre_of_the_bonded_atoms_when_clean_eV": -1.38, "largest_move_of_a_slab_atom_Å": 0.11, "wavenumbers_cm-1": "1629i 171 213 259 281 294 299 316 346 380 420 437 478 480 647 806 856 1028 1066 1178 1229 1289 1350 3027", "structure_Å": "C1 0.00 0.00 0.91; C2 0.49 -0.98 1.87; H3 1.12 -0.79 2.74; C4 -0.04 -2.22 1.41; C5 0.07 -3.66 1.59; H6 1.51 -4.05 1.75; O7 -0.88 -4.41 2.10; O8 2.69 -4.17 1.40; Ru(s) 1.23 1.24 -0.24; Ru(s) 1.21 -1.45 -0.18; Ru(s) -1.41 1.26 0.05; Ru(s) -1.44 -1.49 0.07; Ru(s) 1.25 -4.22 -0.24; Ru(s) -1.44 -4.26 0.07; Ru(s) 3.44 -5.60 0.04; Ru(s) 3.51 -2.84 0.06"}}, "run_times": ["a search for a fragment's poses with the learned potential PET-MAD (63 atoms): 462 s on 16 vCPUs (Intel Xeon).", "a search for a step's saddles with the learned potential PET-MAD (64 atoms): 705 s on 16 vCPUs (AMD EPYC).", "rev-vdW-DF2 search for a saddle and its ends in our DFT code, with the learned potential PET-MAD choosing the steps (64 atoms): 681 s on 16 vCPUs (AMD EPYC).", "rev-vdW-DF2 relaxation of a slab in our DFT code (56 atoms): 27 s on 16 vCPUs (AMD EPYC).", "rev-vdW-DF2 single point on a slab in our DFT code, with a search for lower electronic states, 3 runs (56 to 64 atoms): 19 to 584 s each on 16 vCPUs (AMD EPYC, Intel Xeon).", "r²SCAN+rVV10 single point on a slab in our DFT code, with a search for lower electronic states, 2 runs (56 to 64 atoms): 111 to 134 s each on 16 vCPUs (AMD EPYC).", "optB88-vdW single point on a slab in our DFT code, with a search for lower electronic states, 2 runs (56 to 64 atoms): 45 to 55 s each on 16 vCPUs (AMD EPYC, Intel Xeon).", "RPBE single point on a slab in our DFT code, with a search for lower electronic states, 2 runs (56 to 64 atoms): 36 to 65 s each on 16 vCPUs (AMD EPYC, Intel Xeon).", "searches for saddles and their ends with a learned potential, and not DFT (64 atoms): 21 s on one shared H100.", "rev-vdW-DF2 force constants of an adsorbate by finite differences in our DFT code, 2 runs (64 atoms): 671 to 1,004 s each on 16 vCPUs (Intel Xeon)."]}